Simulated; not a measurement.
{"formula": "TbGa2", "space_group": "P6/mmm", "property": "barrier to an atom's migration", "of": {"atom": "Ga", "mechanism": "interstitial", "path": "the easiest"}, "method": {"name": "r²SCAN in a supercell, on paths from nudged elastic bands in the learned potential PET-OMat", "program": "Our DFT code, with UPET 0.3.1 and ASE 3.30 for the paths", "known_error": ""}, "notes": ["The barrier is the least energy, above the lowest form of one isolated interstitial, at which the hops that were found join into an endless path. The energy to make the interstitial, its binding to other defects, and zero-point motion are left out.", "The supercell has 54 atoms and repeats every 11.0 Å, with the crystal's lattice held. The interstitial is neutral, since the crystal is a metal.", "The potential's own figures, the hops' lengths and the size corrections come from structures that the learned potential PET-OMat relaxed and DFT didn't. The potential was trained on PBE.", "Each energy has its own size correction, for the strain between the defect and its periodic copies, which the potential finds in a cell of 324 atoms.", "The search follows a limited number of forms and hops, and can miss a lower path.", "Fixed settings of the search for hops, unless a run says otherwise: BFGS relaxes the defect's forms to 0.015 eV/Å or for 150 steps, whichever comes first. Each hop is first relaxed halfway along, in up to 5 of the roomiest ways past the atoms in between. Only hops that may bear on a barrier, and a few more, get a band, by one of those ways. Another way gets one only if its middle lies below that band's top, so a lower way can be missed. A band starts with 5 to 9 images between its ends, and has springs of 1 eV/Å² and the improved tangent. FIRE moves it to 0.3 eV/Å or for 25 steps, and then, with its top image climbing and looser limits for the others, to 0.04 eV/Å or for 80 steps. A band that passes a resting place is split there. A top image that hasn't settled is then moved on its own, by BFGS. A hop is given up if its ends relax to other places, if over 0.12 eV/Å is left on its top image, or if an atom jumps over 2.2 Å between images. In a larger cell BFGS relaxes each form and saddle to 0.01 eV/Å or for 110 steps, with a saddle kept from moving along its unstable mode, or along its band if none is found. It counts as lost there if its fastest atom's distance to one of its 4 nearest neighbours changes by over 0.3 Å. Any band still running 120 minutes into the search is stopped, and so is any relaxation at 180 minutes.", "Fixed settings of the denser bands in PET-OMat: up to 12 hops that still have no saddle, and may decide the easiest path or the barrier that was asked for, get such bands from two starts, and keep the lower. Those have 7 to 35 images between their ends, whatever number the run has set, and springs of 5 eV/Å². FIRE moves them whole for up to 250 steps, and only then do their top images climb, by BFGS. They are given up 220 minutes into the search, and in this potential the search's other two limits on time are 180 minutes longer than usual.", "Fixed settings of DFT's correction of a hop: it takes up to 10 quasi-Newton steps, which start from the potential's force constants and move no atom over 0.2 Å. They end once the next is predicted to change the energy by under 0.02 eV, or 0.06 after the last that is allowed, and that change is added. A saddle whose first forces reach 0.15 eV/Å (rms) is also tested by a step off it, if any step is left.", "The remaining notes are on the crystal's structure and ground state.", "Tb is calculated as trivalent, with its 4f electrons held in the core, so their moment and levels are left out. Its PAW file is pslibrary's, regenerated with an added f projector that was set by agreement with VASP."], "caution": "Some of these results are doubtful; see the notes after them.", "values": {"barrier_eV": 0.41, "path_crosses_the_crystal": "along c", "hops_calculated_in_DFT": [{"between": "two like forms of the interstitial", "atoms_move_by_Å": [1.5, 1.32, 1.31], "saddle_above_the_lowest_form_eV": 0.41}], "neighbours_of_the_atom_that_moves_farthest": {"at_the_limiting_saddle": "2 Ga at 2.57 Å and 3 Tb at 2.74 Å", "nearest_other_atom_there": "Ga at 3.11 Å"}, "size_correction_in_the_barrier_eV": 0.06, "by_the_learned_potential_alone": {"barrier_eV": 0.32, "energies_along_the_limiting_hop_without_size_correction_eV": [0.0, 0.07, 0.19, 0.26, 0.2, 0.06, 0.0], "limiting_hop_bows_by_Å": 0.0}}, "structure": {"cell": {"a": 4.178, "c": 4.134}, "sites": [["Tb", "1a", 0, 0, 0], ["Ga", "2d", "1/3", "2/3", 0.5]], "relaxed_in": "r²SCAN", "starting_structure": "a measured one from the Crystallography Open Database"}, "ground_state": {"method": "r²SCAN", "program": "our DFT code", "energy_above_hull_meV_per_atom": 0, "magnetic_order_without_4f_moments": "none"}, "notes_on_the_results": {"notes": ["As the potential relaxes it, without DFT, the interstitial is a pair of Ga atoms 2.63 Å apart, in place of one on a site of Ga.", "On the potential's interstitial and saddle, r²SCAN found forces of 0.07 eV/Å (rms). Relaxing them in r²SCAN moved atoms by up to 0.20 Å. That took 1 step for the interstitial and 1 step for the saddle.", "Of 4 candidate hops, the potential has a finished band for 3. With no correction for the cell's size, it has the limiting hop's top at 0.26 eV. The lowest hops that this calculation left to the potential are one in which 3 atoms move together, by 2.84, 1.31 and 1.31 Å, with its top at 0.94 eV; one in which 3 atoms move together, by 2.41, 1.32 and 1.31 Å, at 0.94 eV. Those with no finished band include one in which 4 atoms move, by 2.75, 2.75, 1.31 and 1.31 Å, whose roughly relaxed middle lies at 2.49 eV.", "Joining hops into one network in all three directions takes 0.94 eV, by a calculation that rests partly on structures which only the potential relaxed.", "To the potential this lattice is squeezed, with a mean pressure of 1.6 GPa, which can shift its own values.", "In the supercell the potential has 0.26 eV for the saddle that limits its own easiest path, and on the same structures, with no atom moved, a second potential, MACE-MPA-0, has 0.23 eV."]}, "run_times": {"this_property": ["The learned potential PET-OMat, relaxations and nudged elastic bands for an interstitial's hops, then single points of the smaller cell in MACE-MPA-0 (55 atoms, at least 3 paths, minima and saddles relaxed again with 325 atoms): 2.9 min on 16 vCPUs (AMD EPYC).", "The learned potential PET-OMat, finite-difference Hessian to precondition DFT's steps, 2 runs (55 atoms): 45 s each on 4 vCPUs (AMD EPYC).", "Our DFT code, r²SCAN single point, 4 runs (55 atoms, 4×4×4 k-mesh): 48 to 88 s each on 16 vCPUs, summing to 4.1 min.", "Together these used 2.0 vCPU-hours."]}}